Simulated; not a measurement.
{"formula": "K3BeH5", "space_group": "I4/mcm", "property": "Bader charges", "method": {"name": "r²SCAN, with Bader's analysis of the density", "program": "our DFT code", "known_error": "In our tests on over 100 crystals, our DFT code's and VASP's mean charges of an element differed by 0.01 e in the median, and by about 0.3 e at most, in perchlorates, where our DFT code's match a calculation with all the electrons."}, "notes": ["Sites are numbered by element in the order of the structure's list, and are given only where an element's atoms differ by 0.05 e or more.", "A Bader charge is not an oxidation state: in a salt it's usually smaller, and in an alloy it also counts how the atoms share the space.", "Our own script averages the atoms' charges, and gives any maximum of the density on a bond between two like atoms of a non-metal or metalloid to those atoms.", "The remaining notes are on the crystal's structure and ground state.", "The gap in r²SCAN is typically 20 to 30% too narrow, by our tests."], "structure": {"cell": {"a": 7.312, "c": 10.653}, "sites": [["K", "4a", 0, 0, 0.25], ["K", "8h", 0.1775, 0.6775, 0], ["Be", "4b", 0, 0.5, 0.25], ["H", "4c", 0, 0, 0], ["H", "16l", 0.1146, 0.6146, 0.3305]], "relaxed_in": "r²SCAN", "starting_structure": "a calculated one from the Alexandria database"}, "values": {"mean_charges_e": {"K": 0.8, "Be": 1.61, "H": -0.8}, "charges_of_unlike_sites_e": {"H1": -0.76, "H2": -0.81}, "mean_basin_volumes_Å3": {"K": 21.6, "Be": 2.3, "H": 15.1}}, "ground_state": {"method": "r²SCAN", "program": "our DFT code", "energy_above_hull_meV_per_atom": 6, "magnetic_order": "none"}, "run_times": {"this_property": ["Our DFT code, r²SCAN single point with Bader charges (18 atoms, 5×5×5 k-mesh): 13 s on 4 vCPUs (Intel Xeon)."]}}